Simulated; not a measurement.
{"formula": "Fe7Ti3O15", "space_group": "Cc", "property": "magnetic ground state among collinear orders", "method": {"name": "r²SCAN+U (U = 2.5 eV on Fe and 1.4 eV on Ti)", "program": "dft", "known_error": "On oxides and halides with a U in our tests, it told rightly whether a magnet has a net moment or is an antiferromagnet in 158 of 184, missed measured ordered moments by 0.3 μB on average, and gave an order to 10 of 11 that really have none. Its competing phases and elements may have used any of our builds. Put on one zero, their energies agreed within 0.13 meV per atom in nine of ten, but about one magnetic run in fifty ended in another state."}, "notes": ["The moments are spins alone, and a site's is that within a sphere whose radius is about 0.4 of its atom's shortest bond.", "A label such as Fe1 counts that element's sites, in the structure's order.", "In our tests on oxides, the gap in r²SCAN with a U missed measured ones by 0.5 eV on average, and was about as often too wide as too narrow."], "caution": "Some of these results are doubtful; see the notes after them.", "values": {"magnetic_order": "antiferromagnetic", "kind_of_order_is_decided_in_this_method": true, "net_moment_μB_per_formula_unit": 0.0, "site_moments_μB": {"Fe1": [3.42, -3.42], "Fe2": [3.91, -3.91], "Fe3": [3.93, -3.93], "Fe4": [3.9, -3.9], "Fe5": [3.9, -3.9], "Fe6": [3.33, -3.33], "Fe7": [3.33, -3.33], "Ti1": [0.05, -0.05], "Ti2": [0.06, -0.06], "Ti3": [0.07, -0.07], "O1": [0.13, -0.13], "O2": [0.1, -0.1], "O3": [0.11, -0.11], "O4": [0.07, -0.07], "O6": [0.12, -0.12], "O7": [0.15, -0.15], "O8": [0.21, -0.21], "O9": [0.16, -0.16], "O10": [0.17, -0.17], "O11": [0.06, -0.06], "O12": [0.04, -0.04], "O13": [0.05, -0.05], "O14": [0.06, -0.06], "O15": [0.13, -0.13]}, "list_of_orders": [{"order": "the ground state's order (spins opposed in all of the Fe2–Fe6 pairs at 2.95 Å, all of the Fe4–Fe7 pairs at 2.95 Å and none of the Fe1–Fe2 pairs at 2.97 Å)", "energy_meV_per_magnetic_atom": -72}, {"order": "spins opposed in half of the Fe2–Fe6 pairs at 2.95 Å, half of the Fe4–Fe7 pairs at 2.95 Å and none of the Fe1–Fe2 pairs at 2.97 Å", "energy_meV_per_magnetic_atom": -56}, {"order": "spins opposed in all of the Fe2–Fe6 pairs at 2.95 Å, all of the Fe4–Fe7 pairs at 2.95 Å and half of the Fe1–Fe2 pairs at 2.97 Å", "energy_meV_per_magnetic_atom": -56}, {"order": "parallel spins", "energy_meV_per_magnetic_atom": 0}]}, "structure": {"cell": {"a": 9.663, "b": 5.093, "c": 21.195, "beta": 94.5}, "sites": [["Fe", "4a", 0, 0.2354, 0], ["Fe", "4a", 0.0952, 0.2545, 0.4435], ["Fe", "4a", 0.1079, 0.2615, 0.3017], ["Fe", "4a", 0.1976, 0.239, 0.7427], ["Fe", "4a", 0.2008, 0.2495, 0.6005], ["Fe", "4a", 0.2974, 0.235, 0.9], ["Fe", "4a", 0.3989, 0.2498, 0.1991], ["Ti", "4a", 0.2948, 0.2453, 0.0378], ["Ti", "4a", 0.4003, 0.2661, 0.3421], ["Ti", "4a", 0.4938, 0.2408, 0.6447], ["O", "4a", 0.0228, 0.0894, 0.7856], ["O", "4a", 0.0544, 0.4365, 0.2184], ["O", "4a", 0.0769, 0.0789, 0.6596], ["O", "4a", 0.1178, 0.3978, 0.0887], ["O", "4a", 0.1567, 0.0649, 0.5212], ["O", "4a", 0.1762, 0.4047, 0.9658], ["O", "4a", 0.2223, 0.1239, 0.3827], ["O", "4a", 0.2534, 0.4472, 0.8163], ["O", "4a", 0.2822, 0.0986, 0.2624], ["O", "4a", 0.3192, 0.3729, 0.6808], ["O", "4a", 0.3496, 0.048, 0.1139], ["O", "4a", 0.3768, 0.4256, 0.5621], ["O", "4a", 0.4197, 0.1133, 0.9862], ["O", "4a", 0.4513, 0.4584, 0.4141], ["O", "4a", 0.4855, 0.0627, 0.8582]], "relaxed_in": "r²SCAN+U (U = 2.5 eV on Fe and 1.4 eV on Ti)", "starting_structure": "a calculated one from the Materials Project"}, "ground_state": {"method": "r²SCAN+U", "program": "dft", "energy_above_hull_meV_per_atom": 30}, "notes_on_the_results": {"notes": ["By their coarse meshes of k-points, the list's energies can be several meV off.", "Spins are opposed in all of the Fe2–Fe6 pairs at 2.95 Å and in all of the Fe4–Fe7 pairs at 2.96 Å.", "This is the lowest state found from 76 collinear starts. The list's distances and energies, per Fe, are from rougher runs with fewer k-points, on the structure relaxed from parallel spins. With the two compared states relaxed and with the full k-points, this state lies 77 meV per Fe below parallel spins. The list leaves out further states, from −55 up.", "The electrons with a U may settle in several states, and this is the lowest that a search found in this cell."]}}